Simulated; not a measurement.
{"formula": "Ba4Hf3TiO12", "space_group": "Amm2", "property": "electronic permittivity and Born charges", "method": {"name": "HSE06 perturbation theory, with the ions held, on the structure from r²SCAN", "program": "dft", "known_error": "In our tests of HSE06 on 19 crystals without moments, the electronic permittivity was typically 2% from the measured one, and at worst 35% too low."}, "notes": ["The indices and the reflectance, at normal incidence, hold well below the gap and above the vibrations, and the polarisability is by Clausius and Mossotti's relation. A single permittivity is a mean over directions, and the single index and the reflectance follow from the mean electronic permittivity. The principal indices are listed lowest first, and the birefringence is their spread.", "Tensors have x along a and y in the plane of a and b, and a Born tensor is that of the atom at its site's listed position, with a row for each direction of the field. An element's sites are numbered in the structure's order.", "The structure's stability wasn't tested in HSE06.", "The values leave out spin–orbit coupling.", "The remaining notes are on the crystal's structure and ground state.", "In a wide-gap oxide of Ti, V, Nb, Ta, Mo or W, the gap in r²SCAN is typically 0 to 15% below the measured edge of absorption, by our tests."], "caution": "Some of these results are doubtful; see the notes after them.", "structure": {"cell": {"a": 16.438, "b": 5.881, "c": 5.898}, "sites": [["Ba", "4c", 0.1272, 0, 0], ["Ba", "4c", 0.3808, 0, 0.0103], ["Hf", "2a", 0, 0, 0.4995], ["Hf", "4c", 0.2543, 0, 0.501], ["Ti", "2b", 0.5, 0, 0.5349], ["O", "4c", 0.1273, 0, 0.4989], ["O", "4c", 0.3822, 0, 0.4903], ["O", "4d", 0, 0.2501, 0.2495], ["O", "4e", 0.5, 0.2382, 0.7372], ["O", "8f", 0.2539, 0.2497, 0.7497]], "relaxed_in": "r²SCAN", "starting_structure": "a guess, made by putting other elements into another crystal's structure, and relaxing or resizing it with learned potentials"}, "values": {"electronic_permittivity": 4.24, "refractive_index": 2.06, "principal_refractive_indices": [2.039, 2.065, 2.07], "birefringence": 0.031, "reflectance_below_the_gap": 0.12, "electronic_polarisability_Å3_per_formula_unit": 35.3, "electronic_permittivity_tensor": [[4.29, 0, 0], [0, 4.26, 0], [0, 0, 4.16]], "born_charges_e": [{"site": "Ba1", "mean": 2.77, "tensor": [[2.83, 0, 0], [0, 2.74, 0], [-0.01, 0, 2.73]]}, {"site": "Ba2", "mean": 2.71, "tensor": [[2.61, 0, -0.02], [0, 2.78, 0], [-0.19, 0, 2.76]]}, {"site": "Hf1", "mean": 5.73, "tensor": [[5.86, 0, 0], [0, 5.66, 0], [0, 0, 5.68]]}, {"site": "Hf2", "mean": 5.75, "tensor": [[5.89, 0, -0.05], [0, 5.67, 0], [0.04, 0, 5.69]]}, {"site": "Ti", "mean": 5.22, "tensor": [[5.5, 0, 0], [0, 5.68, 0], [0, 0, 4.49]]}, {"site": "O1", "mean": -2.85, "tensor": [[-4.56, 0, -0.01], [0, -1.99, 0], [-0.01, 0, -1.98]]}, {"site": "O2", "mean": -2.8, "tensor": [[-4.58, 0, -0.2], [0, -1.89, 0], [-0.32, 0, -1.94]]}, {"site": "O3", "mean": -2.82, "tensor": [[-2.06, 0, 0], [0, -3.2, 1.22], [0, 1.22, -3.21]]}, {"site": "O4", "mean": -2.59, "tensor": [[-1.7, 0, 0], [0, -3.37, -1.27], [0, -1.0, -2.71]]}, {"site": "O5", "mean": -2.82, "tensor": [[-2.05, -0.02, 0.01], [-0.01, -3.2, -1.22], [0.01, -1.22, -3.21]]}]}, "ground_state": {"method": "r²SCAN", "program": "dft", "energy_above_hull_meV_per_atom": 2, "magnetic_order": "none"}, "notes_on_the_results": {"notes": ["Those differ slightly, which adds to the error of any difference between the runs, and can by itself fail a check.", "The field's k-mesh was a little too coarse. So HSE06's response is corrected by two thirds of the change that r²SCAN shows from that mesh to a converged one, since HSE06's electronic permittivity changed by about that share in our tests. Uncorrected, the mean electronic permittivity is 4.21."]}, "run_times": {"this_property": ["HSE06 single point (20 atoms, 15 k-points): 17 s on 16 vCPUs (Intel Xeon).", "HSE06 DFPT permittivity and Born charges with their ground state (20 atoms, 15 k-points): 9.3 min on 16 vCPUs (Intel Xeon).", "r²SCAN DFPT permittivity and Born charges with their ground state (20 atoms, 15 k-points): 59 s on 16 vCPUs (Intel Xeon).", "r²SCAN DFPT permittivity and Born charges with their ground state (20 atoms, 32 k-points, further k-points of its own for the field's response): 20 s on 16 vCPUs (AMD EPYC).", "Together these used 2.9 vCPU-hours."]}}